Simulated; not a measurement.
{"formula": "Cd4As2Br3", "space_group": "Pa-3", "property": "relaxed structure and ground state", "method": {"name": "revPBE", "program": "dft", "in_general": "The crystal is relaxed with density functional theory in a plane-wave PAW code, using revPBE, a GGA functional, with spin. DFT starts from a learned potential's guess (PET-MAD or PET-OMat) where that lies near the starting structure, and from the starting structure too where the guess goes far. A few collinear magnetic orders are tried wherever a moment survives, and the relaxation keeps the starting symmetry unless such an order lowers it. All this is at 0 K, for perfectly ordered crystals, without zero-point energy, spin–orbit coupling, a Hubbard U or long-range dispersion forces."}, "structure": {"cell": {"a": 13.156}, "sites": [["Cd", "8c", 0.2241, 0.2241, 0.2241], ["Cd", "24d", 0.011, 0.7499, 0.4655], ["As", "8c", 0.1097, 0.1097, 0.1097], ["As", "8c", 0.4459, 0.4459, 0.4459], ["Br", "24d", 0.0736, 0.7257, 0.6784]], "relaxed_in": "revPBE", "starting_structure": "a measured one from the Crystallography Open Database", "before_relaxation": {"space_group": "Pa-3", "cell": {"a": 12.625}, "sites": [["Cd", "8c", 0.2197, 0.2197, 0.2197], ["Cd", "24d", 0.0124, 0.7491, 0.4737], ["As", "8c", 0.1024, 0.1024, 0.1024], ["As", "8c", 0.4452, 0.4452, 0.4452], ["Br", "24d", 0.0683, 0.738, 0.6875]]}}, "values": {"volume_Å3_per_atom": 31.63, "density_g_per_cm3": 4.9, "formation_energy_eV_per_atom": -0.516, "band_gap_eV": 1.02, "least_direct_gap_eV": 1.02, "magnetic_order": "none"}, "measured": ["Measured at 150 K: a = 12.625 Å (Kars et al., Acta Crystallographica E, 2014; COD 2239407). The relaxed volume is 13.2% larger. In the measured cell, the relaxed fractional coordinates put every atom within 0.21 Å of its measured place."], "notes_on_the_results": {"notes": ["Relaxed Cd₄As₂Br₃: space group Pa-3, 72 atoms in the primitive cell, 31.63 Å³ per atom, 4.90 g/cm³", "Neighbours: Cd1 has 1 As at 2.61 Å and 3 Br at 2.81 Å [CdAsBr₃, with angles of 92 and 124°]. Cd2 has 2 As at 2.63 and 2.65 Å (141° apart) and 2 Br at 2.94 and 3.02 Å [CdAs₂Br₂, with angles of 82 to 141°]. As1 has 4 Cd (1 at 2.61 and 3 at 2.63 Å). As2 has 1 As at 2.47 Å and 3 Cd at 2.65 Å. Br has 3 Cd (1 at 2.81, 1 at 2.94 and 1 at 3.02 Å). The shortest Cd–Cd distance is 3.99 Å.", "Formation energy: −0.516 eV per atom, from hcp Cd (space group P6_3/mmc), grey As (space group R-3m) and solid Br₂ (space group Cmce).", "Magnetism: no moments survive from a start with parallel spins.", "Band gap (revPBE): 1.02 eV, direct, at Γ."]}, "run_times": {"this_calculation": ["The learned potential PET-MAD, first guess at the structure, which DFT may not use (72 atoms): 17 s on 4 vCPUs (AMD EPYC).", "revPBE single point (72 atoms, 4 k-points, spin-polarised): 97 s on 4 vCPUs (Intel Xeon).", "revPBE single point (72 atoms, 3×3×3 k-mesh): 27 s on 16 vCPUs (Intel Xeon).", "revPBE relaxation (72 atoms, 4 k-points, 6 steps): 38 s on 16 vCPUs (AMD EPYC).", "revPBE single point with band energies, 2 runs (72 atoms, 4 k-points): 29 s (bands at 6 k-points) and 69 s (bands at 2 k-points) on 16 vCPUs (Intel Xeon).", "Together these used 51 vCPU-minutes."]}}